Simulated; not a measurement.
{"material": "amorphous SiO₂/largely crystalline HfO₂ with an oxide layer of 50% Al and 50% Lu", "family": "dipole layers between amorphous silica and largely crystalline hafnia", "design": {"dopant": "Al", "codopant": "Lu", "share": 50}, "added_cations_1e14_per_cm2": {"Al": 3.63, "Lu": 3.63}, "method": "Learned potentials made this structure. NEP89 quenched the two films, and PET-MAD relaxed them, and then, with every mass set to 25 u, melted the middle of the stack at 5000 K, held it at 3200 K for 4.5 ps, cooled it to 1400 K in 9 ps and then to 100 K, and relaxed it. r²SCAN at 500 eV (PAW, Γ point, dipole correction) then relaxed it for up to 12 steps, towards 0.12 eV/Å. Atoms tagged 0 stayed where the potentials put them, and those tagged 2 moved as one body. The undoped stacks' and crystalline oxides' values were calculated beforehand in the DFT code, with the same PAW files. A threshold shift is the vacuum step of a blank, which is the same stack with a layer of HfO₂, less this stack's.", "check_against_measurements": "This method missed its check: for six elements, differences between mean shifts were 0.32 V off, where 0.25 was allowed and predicting no change gives 0.44. That supports a large change's direction, and not its size. The other quantities are unchecked. Measured with Al alone, in other stacks: +40 mV for each 10¹⁴/cm² (Suarez-Segovia et al., IEEE Electron Device Letters), and +0.12 V for 0.56 nm of its oxide (Zheng et al., IEEE Transactions on Electron Devices, 2022). No measured shift was compared for Lu.", "limits": "There is no silicon channel, gate metal or fixed charge, and the layer was put at the interface by hand. The potentials have no explicit long-range electrostatics. PET-MAD's energies favour large dipoles more than r²SCAN's do, so it probably exaggerates differences between layers. The slab's free faces can set its gap. The melt's height is fixed by an assumed volume for each oxide, which the added thickness mostly repeats.", "note": "This is one small glass. Its step scatters from glass to glass by 0.6 to 1.2 V, depending on the layer, so only the mean of many is a prediction. A state's shares are as the DFT code divides it among the atoms, and another division would give other shares.", "zero_of_the_shifts": "The blank only adds HfO₂ to HfO₂, which should shift nothing, yet its vacuum step lies 0.26 ± 0.05 V from that of the stack with no layer, for an unknown cause. So the zero of these shifts is unsure by about that much, and those from the blank were mostly more negative than the measured ones. This layer's mean shift is negative from the blank and positive from the stack with no layer, so the calculation doesn't show which way it moves a threshold.", "threshold_shift_of_all_cells_V": {"mean": -0.135, "standard_error": 0.084, "cells": 128, "mean_from_the_stack_with_no_layer": 0.13}, "r2SCAN": {"vacuum_step_hafnia_less_silica_eV": -1.844, "slab_gap_eV": 4.117, "highest_filled_state_shares": {"O": 0.92, "Si": 0.03, "Hf": 0.0, "Al": 0.0, "Lu": 0.04}, "lowest_empty_state_shares": {"O": 0.48, "Si": 0.01, "Hf": 0.49, "Al": 0.01, "Lu": 0.02}, "threshold_shift_V": 0.462, "largest_force_left_eV_per_angstrom": 0.059, "dopants": {"Al": {"effective_coordination_number": 4.23, "oxygen_bond_angstrom": 1.812, "share_of_its_oxygens_on_Si": 0.2, "share_of_its_oxygens_on_Hf": 0.87}, "Lu": {"effective_coordination_number": 4.86, "oxygen_bond_angstrom": 2.173, "share_of_its_oxygens_on_Si": 0.39, "share_of_its_oxygens_on_Hf": 0.67}}, "Si_O_Si_bridges": 39, "oxygens_on_one_Si": 18, "O_O_bonds": 0}, "structure_from_the_learned_potentials": {"cell_angstrom": [10.5, 10.5, 29.0], "elements": "O O O O O O O O Si O Si O O O Si O Si O O Si O Si O O Si Si Si O O O Si O O O Si O Si O O O Si O O O O O O O O Si Si Si Si O Si O O O O Si O O Si O Si O Si O O O Si Si Hf O O Hf Hf O O O O Hf O O O O O Hf O Hf O O O O Hf O O Hf O Hf O Hf O O O O O O Hf O O O O Hf Hf Hf O Hf O O Hf O O O Hf O Hf O O O Hf Hf O O Hf O Hf O O O Hf O Hf O Al O Lu O Al O Lu Al O O O O O O O Al Lu O Lu O", "tags": "00101010110110110010100000011110010101010110100010100010111100111010101121212222121221211112112121121212221122221211212211212212212211211112121111111111111111111111", "positions_angstrom": [[5.346, 7.885, 5.689], [6.791, 5.822, 6.089], [0.066, 2.987, 12.056], [0.037, 2.566, 6.905], [6.984, 6.199, 14.416], [3.437, 4.273, 8.324], [0.571, 7.558, 14.374], [1.665, 0.792, 5.936], [3.719, 3.798, 13.832], [6.82, 1.753, 10.681], [1.586, 2.216, 6.699], [3.571, 8.002, 15.631], [2.408, 9.609, 11.29], [2.336, 8.826, 7.435], [7.084, 0.418, 9.72], [1.77, 3.4, 10.204], [7.77, 0.373, 6.537], [4.191, 5.452, 6.065], [8.208, 3.968, 12.345], [1.474, 7.513, 7.911], [7.146, 5.139, 9.957], [8.383, 5.905, 6.359], [7.542, 0.557, 8.133], [5.347, 9.317, 7.885], [9.937, 8.491, 6.149], [5.214, 8.133, 9.0], [2.143, 9.734, 6.074], [2.435, 3.946, 12.739], [8.322, 10.063, 10.358], [3.985, 8.129, 10.02], [1.37, 0.067, 12.152], [5.153, 6.782, 8.084], [8.458, 3.424, 8.224], [5.679, 6.538, 12.009], [2.932, 2.97, 9.138], [8.006, 6.85, 11.9], [5.375, 6.476, 6.487], [9.59, 8.862, 12.477], [8.534, 5.994, 7.984], [5.096, 3.505, 13.044], [9.028, 3.075, 6.726], [9.099, 9.226, 15.014], [9.671, 4.762, 10.234], [8.937, 9.77, 6.238], [0.037, 5.427, 12.684], [9.098, 7.178, 5.612], [3.725, 9.862, 5.633], [1.899, 6.135, 7.132], [1.008, 10.049, 13.644], [8.52, 4.809, 9.094], [6.851, 7.091, 13.068], [2.922, 4.879, 6.893], [5.168, 9.394, 6.256], [10.449, 7.977, 7.603], [10.302, 8.932, 13.952], [0.84, 8.941, 5.37], [6.576, 7.736, 9.809], [0.055, 0.382, 11.299], [3.035, 0.234, 16.08], [9.11, 10.233, 11.727], [6.382, 10.398, 5.823], [2.355, 1.893, 8.085], [2.55, 8.049, 10.682], [4.05, 2.266, 10.026], [9.672, 4.351, 11.829], [8.192, 1.866, 6.029], [6.837, 6.497, 10.787], [2.261, 3.598, 6.101], [1.56, 7.48, 9.539], [8.988, 4.465, 5.874], [1.63, 2.937, 11.734], [3.308, 9.24, 16.584], [4.039, 2.387, 23.205], [2.262, 1.45, 12.131], [2.75, 4.14, 23.575], [6.979, 0.021, 14.319], [1.373, 4.139, 22.105], [0.251, 9.39, 21.809], [8.031, 5.882, 21.615], [8.025, 9.384, 21.614], [2.424, 7.118, 11.977], [4.035, 9.387, 23.206], [4.203, 7.651, 19.706], [5.504, 5.888, 21.808], [5.189, 7.637, 23.626], [1.708, 3.972, 19.966], [2.777, 9.388, 21.623], [5.754, 4.256, 18.206], [2.126, 8.877, 17.72], [0.659, 3.903, 18.328], [7.33, 2.879, 17.666], [7.995, 7.636, 23.567], [6.839, 0.888, 19.606], [2.22, 2.606, 17.719], [1.372, 7.64, 22.107], [1.485, 5.801, 18.071], [2.744, 0.638, 23.577], [3.271, 2.255, 19.517], [1.685, 7.642, 19.96], [4.041, 5.887, 23.203], [10.065, 9.618, 18.15], [6.624, 4.139, 22.1], [1.641, 0.612, 19.761], [10.436, 7.64, 23.63], [5.191, 4.138, 23.628], [2.747, 7.64, 23.579], [9.348, 0.693, 20.029], [10.088, 2.138, 18.081], [9.284, 9.387, 23.198], [2.781, 5.891, 21.622], [0.253, 2.39, 21.809], [5.5, 9.39, 21.81], [4.18, 4.111, 19.539], [9.286, 2.389, 23.199], [8.393, 9.421, 19.564], [6.854, 2.564, 12.594], [5.187, 0.639, 23.63], [1.663, 6.165, 13.439], [7.994, 0.64, 23.563], [10.434, 0.638, 23.627], [5.793, 7.706, 18.338], [7.028, 9.406, 18.127], [7.997, 4.141, 23.576], [6.956, 7.706, 20.006], [6.617, 0.639, 22.098], [8.028, 2.396, 21.615], [0.394, 7.724, 18.266], [0.256, 5.89, 21.814], [10.438, 4.137, 23.629], [9.55, 7.729, 19.763], [1.37, 0.639, 22.105], [9.285, 5.886, 23.201], [6.303, 0.71, 16.241], [7.353, 2.208, 14.531], [6.62, 7.639, 22.097], [4.189, 0.517, 19.841], [3.106, 9.365, 19.555], [3.371, 2.768, 14.999], [4.677, 1.971, 17.798], [2.779, 2.385, 21.623], [3.045, 5.922, 19.427], [5.501, 2.39, 21.81], [8.284, 2.432, 19.433], [9.472, 6.71, 17.303], [3.352, 1.894, 16.491], [8.291, 0.63, 12.812], [4.956, 6.224, 15.631], [4.511, 9.478, 17.8], [5.837, 0.398, 18.06], [9.533, 4.199, 19.403], [4.483, 0.692, 11.244], [6.606, 2.524, 16.076], [4.385, 5.991, 17.786], [5.617, 0.743, 13.092], [5.623, 4.047, 16.154], [6.917, 4.031, 19.954], [6.199, 7.792, 16.364], [5.715, 10.114, 10.046], [6.872, 5.925, 18.03], [0.134, 0.645, 18.819], [8.367, 5.957, 19.503], [3.409, 5.361, 14.355], [8.145, 7.425, 15.821], [6.748, 8.622, 13.632]]}, "structure_after_r2SCAN": {"cell_angstrom": [10.5, 10.5, 29.0], "elements": "O O O O O O O O Si O Si O O O Si O Si O O Si O Si O O Si Si Si O O O Si O O O Si O Si O O O Si O O O O O O O O Si Si Si Si O Si O O O O Si O O Si O Si O Si O O O Si Si Hf O O Hf Hf O O O O Hf O O O O O Hf O Hf O O O O Hf O O Hf O Hf O Hf O O O O O O Hf O O O O Hf Hf Hf O Hf O O Hf O O O Hf O Hf O O O Hf Hf O O Hf O Hf O O O Hf O Hf O Al O Lu O Al O Lu Al O O O O O O O Al Lu O Lu O", "tags": "00101010110110110010100000011110010101010110100010100010111100111010101121212222121221211112112121121212221122221211212211212212212211211112121111111111111111111111", "positions_angstrom": [[5.346, 7.885, 5.689], [6.791, 5.822, 6.089], [0.076, 2.995, 12.048], [0.037, 2.566, 6.905], [7.251, 6.195, 14.298], [3.437, 4.273, 8.324], [0.665, 7.544, 14.349], [1.665, 0.792, 5.936], [3.812, 3.806, 13.718], [6.945, 1.746, 10.624], [1.586, 2.216, 6.699], [3.846, 7.975, 15.452], [2.467, 9.608, 11.265], [2.336, 8.826, 7.435], [7.129, 0.383, 9.707], [1.768, 3.41, 10.191], [7.77, 0.373, 6.537], [4.191, 5.452, 6.065], [8.24, 4.03, 12.306], [1.474, 7.513, 7.911], [7.129, 5.097, 9.927], [8.383, 5.905, 6.359], [7.542, 0.557, 8.133], [5.347, 9.317, 7.885], [9.937, 8.491, 6.149], [5.214, 8.133, 9.0], [2.143, 9.734, 6.074], [2.465, 3.951, 12.708], [8.361, 9.965, 10.281], [4.014, 8.095, 10.041], [1.41, 0.069, 12.084], [5.153, 6.782, 8.084], [8.458, 3.424, 8.224], [5.792, 6.492, 12.009], [2.932, 2.97, 9.138], [8.113, 6.854, 11.748], [5.375, 6.476, 6.487], [9.751, 8.786, 12.361], [8.534, 5.994, 7.984], [5.154, 3.509, 12.884], [9.028, 3.075, 6.726], [9.178, 9.195, 14.892], [9.696, 4.781, 10.208], [8.937, 9.77, 6.238], [0.098, 5.438, 12.663], [9.098, 7.178, 5.612], [3.725, 9.862, 5.633], [1.899, 6.135, 7.132], [1.061, 10.061, 13.584], [8.52, 4.809, 9.094], [7.025, 7.091, 12.966], [2.922, 4.879, 6.893], [5.168, 9.394, 6.256], [10.449, 7.977, 7.603], [10.403, 8.902, 13.858], [0.84, 8.941, 5.37], [6.59, 7.732, 9.779], [0.128, 0.34, 11.17], [3.396, 0.205, 15.895], [9.21, 10.142, 11.606], [6.382, 10.398, 5.823], [2.355, 1.893, 8.085], [2.57, 8.044, 10.669], [4.048, 2.26, 10.029], [9.71, 4.382, 11.801], [8.192, 1.866, 6.029], [6.868, 6.478, 10.726], [2.261, 3.598, 6.101], [1.569, 7.488, 9.539], [8.988, 4.465, 5.874], [1.635, 2.943, 11.714], [3.638, 9.214, 16.413], [4.416, 2.342, 23.014], [2.272, 1.462, 12.105], [3.127, 4.095, 23.384], [7.159, -0.026, 14.189], [1.75, 4.093, 21.914], [0.628, 9.344, 21.618], [8.408, 5.837, 21.424], [8.402, 9.338, 21.423], [2.457, 7.117, 11.967], [4.412, 9.342, 23.015], [4.556, 7.614, 19.542], [5.881, 5.842, 21.616], [5.567, 7.592, 23.435], [2.081, 3.944, 19.78], [3.154, 9.342, 21.432], [6.12, 4.242, 18.029], [2.465, 8.86, 17.55], [1.018, 3.875, 18.149], [7.679, 2.85, 17.484], [8.372, 7.59, 23.376], [7.216, 0.831, 19.417], [2.562, 2.556, 17.581], [1.75, 7.594, 21.916], [1.865, 5.757, 17.878], [3.122, 0.592, 23.386], [3.646, 2.219, 19.345], [2.049, 7.592, 19.771], [4.418, 5.842, 23.012], [10.416, 9.576, 17.96], [7.001, 4.093, 21.909], [2.005, 0.565, 19.569], [10.813, 7.594, 23.439], [5.568, 4.092, 23.437], [3.124, 7.595, 23.387], [9.723, 0.653, 19.84], [10.442, 2.104, 17.904], [9.661, 9.342, 23.007], [3.158, 5.846, 21.431], [0.63, 2.344, 21.618], [5.877, 9.344, 21.619], [4.557, 4.074, 19.365], [9.663, 2.343, 23.008], [8.756, 9.39, 19.371], [6.928, 2.576, 12.491], [5.564, 0.593, 23.439], [1.748, 6.13, 13.411], [8.371, 0.594, 23.372], [10.811, 0.593, 23.436], [6.122, 7.667, 18.174], [7.378, 9.345, 17.944], [8.374, 4.095, 23.385], [7.322, 7.653, 19.817], [6.994, 0.594, 21.907], [8.405, 2.351, 21.424], [0.758, 7.686, 18.104], [0.633, 5.845, 21.623], [10.815, 4.091, 23.438], [9.925, 7.7, 19.601], [1.748, 0.593, 21.914], [9.662, 5.841, 23.01], [6.612, 0.678, 16.117], [7.563, 2.186, 14.361], [6.997, 7.594, 21.906], [4.571, 0.469, 19.669], [3.466, 9.336, 19.379], [3.522, 2.764, 14.884], [5.008, 1.926, 17.637], [3.156, 2.34, 21.432], [3.404, 5.876, 19.252], [5.878, 2.344, 21.618], [8.664, 2.394, 19.239], [9.848, 6.615, 17.181], [3.67, 1.86, 16.341], [8.443, 0.551, 12.705], [5.207, 6.2, 15.458], [4.843, 9.438, 17.628], [6.166, 0.353, 17.908], [9.913, 4.15, 19.248], [4.503, 0.685, 11.258], [6.905, 2.481, 15.929], [4.743, 5.957, 17.627], [5.752, 0.756, 13.022], [5.908, 3.99, 16.0], [7.297, 4.009, 19.756], [6.442, 7.776, 16.196], [5.745, 10.115, 10.057], [7.258, 5.913, 17.781], [0.498, 0.606, 18.62], [8.745, 5.92, 19.294], [3.543, 5.352, 14.282], [8.407, 7.327, 15.768], [6.845, 8.619, 13.461]]}, "run_times": ["melt and quench of 2 cells with the learned potential PET-MAD, 64 runs (164 atoms): 1,995 to 9,779 s each on 4 vCPUs (AMD EPYC, Intel Xeon).", "r²SCAN relaxation, 128 runs (164 atoms): 112 to 1,323 s each on 16 vCPUs (AMD EPYC, Intel Xeon).", "HSE06 single point, 4 runs (164 atoms): 465 to 847 s each on 16 vCPUs (AMD EPYC, Intel Xeon)."]}